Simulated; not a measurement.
{"title": "Selective deposition: Ru(EtCp)(dmpd) [(2,4-dimethylpentadienyl)(ethylcyclopentadienyl)ruthenium] on a layer of the inhibitor aniline on bare Ru(0001)", "layer": {"each_molecule_binds_by": "aniline → C₆H₆N* + ½ H₂", "molecules_in_the_full_cell": 3, "molecules_per_nm2": 1.9, "note": "The layer is taken as given here, whether or not it would form and last at a process's temperature."}, "notation": "A star marks what is bound to the surface, and an inhibitor's group is written as its formula in square brackets.", "series": [{"series": "Selective deposition: Ru(EtCp)(dmpd) [(2,4-dimethylpentadienyl)(ethylcyclopentadienyl)ruthenium] on a layer of aniline on each surface", "what_changes": "the surface"}, {"series": "Selective deposition: each precursor on a layer of aniline on bare Ru(0001)", "what_changes": "the precursor"}, {"series": "Selective deposition: Ru(EtCp)(dmpd) [(2,4-dimethylpentadienyl)(ethylcyclopentadienyl)ruthenium] on a layer of each inhibitor on bare Ru(0001)", "what_changes": "the inhibitor"}], "method": {"slab": "The slab was cut from the bulk crystal, with 4 atomic layers. The lowest 2 are held at the bulk's places. Its pattern was then repeated in a wider cell. Learned potentials proposed the layer's packing. For this record DFT relaxed all but the 50 held atoms of the slab's 139 (Ru₁₀₀C₁₈H₁₈N₃), in a periodic cell of 13.49 by 13.49 Å at 120° (1.57 nm²) that is 30 Å high. Those atoms and that height are the full layer's.", "dft": "Plane-wave PAW DFT, with a cutoff of 510 eV (around which the plane waves fade out), a 2×2 mesh of k-points shifted from Γ by 0.5 and 0.5 of a step, Gaussian smearing of 0.2 eV and a dipole correction. Each gas is one molecule in a box, at the same cutoff. Structures were converged on r²SCAN+rVV10's own forces, to 0.05 eV/Å, or at worst 0.1, unless a doubt says otherwise, by our optimiser, in which a learned potential only chooses the next point. Each energy is then a single point with a search for lower electronic states, magnetic ones included. The values in optB88-vdW and rev-vdW-DF2 are such single points on r²SCAN+rVV10's structures, and not those methods' own minima or saddles.", "search": "The structures were proposed by the potential PET-MAD (PET-MAD-S 1.6, learned from r²SCAN without spin), with D3(BJ) added. For binding, the whole precursor was dropped on the layer from up to 32 starts, and the lowest were briefly annealed with the layer. A reaction's own start counts as bound too, unless the potential's way in to it has a hump that would hinder it. A lower start behind such a hump is noted, or listed as a reaction if it binds by over 1.8 eV. Each search's energies count from the lowest, in DFT, of a few forms of the layer alone, among them any lower one that it had itself made. These reactions were searched, unless a note says otherwise: the sort that is fastest on the clean face and up to two others, at the roomiest places that the layer leaves, and the likeliest of a few sorts of attack on the inhibitor. For each, the precursor was lowered into the layer from up to 32 starts, held with its bonds half made, and annealed. The lowest structures were climbed to saddles, or scanned along those bonds. Where the top was low, the precursor was also drawn back out by stages, to look for a higher point on its way in. DFT then converged the best path's top and its products, but didn't follow the path between them. A saddle has a negative curvature in DFT along the reacting bonds, and may have soft unstable motions besides. Where none was reached, the top is a structure that springs held, without the springs' energy, which can lie above or below the true saddle. Where the way in has a top too, the values are for the one whose free energy at 500 K is estimated to be higher, and each rate takes whichever is higher by its own method and temperature. A second learned potential also annealed some of the best structures, and its structure is used where DFT found that clearly lower. A lower pose or path, or another reaction altogether, may exist.", "states": "All of these are r²SCAN+rVV10's, unless a key names another method. An atom's number is its place in the cell, and a bonded neighbour is any atom within about 1.3 times the sum of the covalent radii, which at a saddle can be a mere contact. Energies count from the surface before the step, with any arriving gas far away. The dipole is the whole cell's, and is positive where its positive end is on top. The room above a site is the mean distance to the inhibitors' nearest heavy atom from points 1.5, 3 and 4.5 Å above it, each counted up to 6 Å. Positions are those of the precursor and the atoms that hold it, with the vacuum along +z.", "rates": "Rates are by transition-state theory, from each named method's energies on r²SCAN+rVV10's structures, with a value for each temperature. The spread is the range of the methods' logarithms. rev-vdW-DF2 and optB88-vdW are close kin, so their agreement shows little. Gases are ideal, with their translation, rigid rotation, symmetry number and spin. Estimated vibrations come from a rule of ours, which turns a gas's rigid motions into soft vibrations and is fitted to calculated ones, so their prefactors are only typical ones. On 919 calculated states, most of them outside that fit, it misses the free energy's thermal part by 12% on average (about 13-fold in a rate at 280 °C), and by far more with bulky ligands, so it's shifted to match a like calculated state where there is one. For a bulky precursor that is bonded or reacting on an insulator's layer, that shift instead comes from fits of ours to how tightly its structure is held, made on about 4,000 calculated states. With each face left out in turn, they miss those states' thermal part by 5% on average (about threefold in a rate at 250 °C). They're less sure in the most crowded states, and at a top that is no saddle. On a conductor's layer the same fits are used, and are less sure, since they were made on insulators. They're corrected there by half of their mean miss on the clean face, for that precursor or else for others. Every site is taken to cover 0.2 nm², to match the calculated one, to ignore its neighbours and to trap each molecule that strikes it while it's empty. Desorption follows from that by detailed balance. “At once” marks a constant over kT/h, about 10¹³ s⁻¹, where this theory fails and no spread is given. A reaction's rate is how fast an unreacted site is converted for good, if that were its only reaction. A product can fall back until its by-product leaves, or until a further step uses it up, which is assumed to take a second. Only the time that a site spends unreacted is counted, so a rate can exceed that step's. An H atom that splits off an arriving molecule on a metal is assumed not to return. The rate includes the wait for a molecule, so it can't exceed the collisions, and methods that all reach that limit may still differ on the barrier. Tunnelling, other conformers and a weakly bound molecule's free gliding are left out, so the spread isn't the whole error. These are single steps on an ideal face, and not rates of growth."}, "known_errors": ["This method's transition states missed our check against measurements: r²SCAN+rVV10 put 18 of 19, mostly of small molecules on silicon and metals, lower against the gas than experiments do, and was off by 0.38 eV on average (76% of their mean size, or 3.7 decades in a rate at 250 °C), and rev-vdW-DF2 by 0.30 eV (59%). A second check judged r²SCAN+rVV10's mean errors by pass marks that we fixed beforehand. Its measurements are mostly of small molecules, and its desorptions mostly of weakly bound ones, near 200 K. The 55 free-energy barriers to desorption from metals were 22% off, mostly too high, which passes, but is no better than guessing one value for all (rev-vdW-DF2 was 30% off, mostly too low, and misses). Without Au and Ag r²SCAN+rVV10's error is 32%, which would miss. The 31 on bare oxides and graphite were 18% off, which passes (rev-vdW-DF2 was 29% off, and misses). The 20 prefactors of desorption were 1.5 decades off, mostly too high, which only just passes, but is no better than guessing one value for all. The 16 free-energy barriers to a first reaction on metals were 26% off, mostly too low, which misses (rev-vdW-DF2 was 26% off, mostly too low, and misses). The 14 free-energy barriers to a layer's decomposition on metals were 51% off, mostly too high, which misses, and is no better than guessing one value for all (rev-vdW-DF2 was 50% off, and misses). The worst was four times too high, in a perfect layer that left its fragments no free site, and 3 more layers gave no value. The 10 chances that a precursor reacts at a collision were 4.2 decades off, too high in 8, which misses, and is no better than guessing one value for all (rev-vdW-DF2 was 4.0 decades off, too high in 8, and misses). About half of those references are our estimates from the dose that saturates a face, whereas the calculation is for its best site. The 12 chances that H₂ or CH₄ reacts at a collision with a metal were 1.6 decades off, too high in 12, which passes (rev-vdW-DF2 was 1.0 decades off, too high in 10, and passes). The 43 full layers' densities were 27% off, which misses. On metals the outcome was right for 42 of 43 molecules that react on heating, and 18 of 27 that leave whole, which misses. Another 5 of its slowest cases hadn't ended. No rate was checked for a precursor of Mo, Ru or Hf, on a native oxide, or for any precursor on a layer.", "The layer is one packing in a small periodic cell, on an ideal slab, and a missing molecule repeats in every cell. A real layer has a range of gaps, and boundaries and dirt, and can spread aside to make room. A co-reactant can also change it, as by hydrolysing a silane's remaining ligands. So these numbers don't say whether a real film grows. No barrier in a layer has been checked against a measurement.", "Forty cases on layers were searched again, from another seed and with twice the effort. In r²SCAN+rVV10, 76 bound states moved by 0.06 eV on average (5% of the binding), and three were lower by 0.2 to 0.9 eV. 126 reactions' tops moved by 0.15 eV (13% of their mean distance from the gas's level): 12 were lower by 0.2 to 1.3 eV, and 14 higher by 0.2 to 1.0. So the fastest rate at 250 °C moved over a hundredfold on 17 of 75 faces. Both searches share their potentials and their rules for sites, and can miss the same path.", "Outside the rates, energies are electronic ones, extrapolated to no smearing, with no zero-point, thermal or entropy terms and no spin–orbit coupling. They hold for this slab and coverage, and the slab's size wasn't varied for this case.", "These are calculated steps on ideal slabs, and no forecast of whether or where a film grows, even where the methods agree. A rule that we built on such steps called 22 of 50 published cases of selective deposition rightly (44%), where always saying “no selectivity” gets 25."], "on_the_full_layer": {"the_layer_alone": {"room_above_the_roomiest_site_Å": 3.2, "work_function_eV": 3.72, "dipole_e_Å": 1.22}, "binding": {"value": {"quantity": "adsorption energy of the whole precursor, which is negative where it binds", "eV": {"r²SCAN+rVV10": -1.09, "optB88-vdW": -1.14, "rev-vdW-DF2": -0.9}, "agreement": "The slab's 3 methods with dispersion agree on the sign, and span 0.24 eV, or 22% of r²SCAN+rVV10's value."}, "held_by": "no bond or hydrogen bond, going by distances", "shortest_distances_Å": {"its H to the face's Ru": 2.53}, "height_of_its_Ru_above_the_undisturbed_layer's_highest_heavy_atom_Å": 2.9, "bader_charge_of_the_bound_molecule_e": -0.02}, "reactions": [{"sort": "scission of one of its C–H bonds", "equation": "Ru(EtCp)(dmpd) → C₁₄H₁₉Ru* + H*, by C–H scission", "outcome": "DFT converged a saddle, which in the learned potential leads from the whole precursor to the products. On the way in between the inhibitors, the potential found no hump that lay above both its own top of the reaction and a level 1.1 eV under the gas.", "values": [{"quantity": "energy of the saddle, from the layer and the gas apart", "eV": {"r²SCAN+rVV10": -0.68, "optB88-vdW": -0.48, "rev-vdW-DF2": -0.36}, "agreement": "The slab's 3 methods with dispersion agree on the sign, and span 0.32 eV, or 47% of r²SCAN+rVV10's value."}, {"quantity": "barrier, from the bound precursor to the saddle", "eV": {"r²SCAN+rVV10": 0.41, "optB88-vdW": 0.66, "rev-vdW-DF2": 0.53}, "agreement": "The slab's 3 methods with dispersion span 0.25 eV, or 61% of r²SCAN+rVV10's value."}, {"quantity": "that top less the same reaction's on the clean face, each from its own reactants apart, in its own cell and at its own best site, which needn't be the same one", "eV": {"r²SCAN+rVV10": 2.33, "optB88-vdW": 1.75, "rev-vdW-DF2": 2.12}, "agreement": "The slab's 3 methods with dispersion agree on the sign, and span 0.58 eV, or 25% of r²SCAN+rVV10's value."}, {"quantity": "reaction energy with all the products on the surface, from the layer and the gas apart", "eV": {"r²SCAN+rVV10": -1.42, "optB88-vdW": -1.15, "rev-vdW-DF2": -1.03}, "agreement": "The slab's 3 methods with dispersion agree on the sign, and span 0.39 eV, or 27% of r²SCAN+rVV10's value."}], "states": [{"state": "the reaction's top", "energy_eV": -0.68, "lengths_Å": {"C146–H155": 1.48, "H155–Ru97": 1.68, "C146–Ru97": 2.12}, "height_of_its_Ru_above_the_undisturbed_layer's_highest_heavy_atom_Å": 2.0, "bonded_neighbours_Å": {"Ru97": "H155 1.68, C146 2.12, 9 Ru at 2.68 to 2.71", "C146": "C145 1.44, C147 1.45, Ru97 2.12, Ru140 2.34", "H155": "Ru97 1.68"}, "bader_charges_e": {"Ru97": 0.07, "C146": -0.23, "H155": 0.0}, "work_function_eV": 3.28, "dipole_e_Å": 1.59}, {"state": "the products on the surface", "energy_eV": -1.42, "lengths_Å": {"C146–H155": 3.76, "H155–Ru97": 3.27, "C146–Ru97": 2.09}, "height_of_its_Ru_above_the_undisturbed_layer's_highest_heavy_atom_Å": 1.9, "bonded_neighbours_Å": {"Ru97": "C146 2.09, 9 Ru at 2.60 to 2.71", "C146": "C145 1.44, C147 1.45, Ru97 2.09, Ru140 2.36", "H155": "Ru76 1.88, Ru96 1.88, Ru80 1.91"}, "bader_charges_e": {"Ru97": 0.14, "C146": -0.29, "H155": -0.29}, "work_function_eV": 3.32, "dipole_e_Å": 1.56}], "positions_Å": {"the reaction's top": "Ru97 4.04 10.12 12.45; Ru140 4.29 11.23 16.50; C141 2.27 11.78 16.06; C142 2.23 10.40 16.46; C143 1.45 9.83 17.60; C144 2.02 8.54 18.16; C145 2.98 9.67 15.49; C146 3.42 10.54 14.44; C147 3.03 11.86 14.84; H148 1.77 12.60 16.56; H149 1.37 10.59 18.39; H150 0.42 9.66 17.26; H151 3.05 8.68 18.49; H152 2.02 7.74 17.41; H153 1.43 8.19 19.01; H154 3.14 8.61 15.53; H155 4.80 10.48 13.90; H156 3.29 12.79 14.32; C157 4.93 13.09 17.39; C158 4.65 12.14 18.41; C159 3.58 12.40 19.44; C160 5.29 10.86 18.42; C161 6.08 10.31 17.37; C162 6.42 8.85 17.48; C163 6.44 11.07 16.22; H164 4.25 13.93 17.34; H165 5.95 13.35 17.14; H166 2.79 13.02 19.03; H167 4.01 12.94 20.29; H168 3.14 11.48 19.82; H169 4.97 10.17 19.19; H170 5.56 8.24 17.79; H171 7.20 8.72 18.24; H172 6.81 8.47 16.54; H173 6.91 12.04 16.30; H174 6.81 10.48 15.38"}}, {"sort": "an attack at the inhibitor's own N–H", "equation": "[C₆H₅N]H* + Ru(EtCp)(dmpd) → [C₆H₅N]Ru(EtCp)* + Hdmpd"}], "rates": {"celsius": [150, 250, 350], "gas_pressure_Pa": 10, "log10_collisions_with_a_site_per_second": [4.2, 4.1, 4.1], "the_whole_molecule": {"vibrations": "estimated", "entropy_of_adsorption_J_per_mol_K_at_250_C_and_1_bar": -210, "desorption": {"log10_prefactor_per_second_at_250_C": 18.9, "arrhenius_activation_energy_eV_at_250_C": {"r²SCAN+rVV10": 0.98, "rev-vdW-DF2": 0.78, "optB88-vdW": 1.03}, "log10_rate_constant_per_second": {"r²SCAN+rVV10": [7.2, 9.5, 11.0], "rev-vdW-DF2": [9.5, 11.3, 12.5], "optB88-vdW": [6.6, 9.0, 10.6], "spread": [2.9, 2.3, 1.9]}}, "log10_share_of_sites_taken_if_it_did_not_react": {"r²SCAN+rVV10": [-3.1, -5.4, -6.9], "rev-vdW-DF2": [-5.4, -7.2, -8.4], "optB88-vdW": [-2.5, -4.9, -6.5], "spread": [2.9, 2.3, 1.9]}}, "reactions": [{"equation": "Ru(EtCp)(dmpd) → C₁₄H₁₉Ru* + H*, by C–H scission", "note": "By r²SCAN+rVV10 at 150 °C its H could return within a second, so its rate holds only if that H is carried off.", "vibrations": "estimated", "over_its_transition_state_from_the_bound_molecule": {"log10_prefactor_per_second_at_250_C": 13.0, "arrhenius_activation_energy_eV_at_250_C": {"r²SCAN+rVV10": 0.15, "rev-vdW-DF2": 0.28, "optB88-vdW": 0.4}, "log10_rate_constant_per_second": {"r²SCAN+rVV10": [11.2, 11.6, 11.8], "rev-vdW-DF2": [9.8, 10.4, 10.8], "optB88-vdW": [8.3, 9.2, 9.8], "spread": [2.9, 2.4, 2.0]}}, "log10_reverse_rate_constant_per_second": {"r²SCAN+rVV10": [4.6, 6.2, 7.3], "rev-vdW-DF2": [5.5, 6.9, 7.9], "optB88-vdW": [5.5, 6.9, 7.9], "spread": [0.9, 0.7, 0.6]}, "log10_chance_that_a_colliding_molecule_reacts_before_it_leaves": {"r²SCAN+rVV10": [0.0, 0.0, -0.1], "rev-vdW-DF2": [-0.2, -1.0, -1.7], "optB88-vdW": [0.0, -0.2, -0.8], "spread": [0.2, 1.0, 1.6]}, "log10_rate_per_site_per_second_if_it_were_the_only_reaction": {"r²SCAN+rVV10": [4.2, 4.1, 4.0], "rev-vdW-DF2": [4.0, 3.1, 2.4], "optB88-vdW": [4.2, 3.9, 3.3], "spread": [0.2, 1.0, 1.6]}}, {"equation": "[C₆H₅N]H* + Ru(EtCp)(dmpd) → [C₆H₅N]Ru(EtCp)* + Hdmpd, where the inhibitor's group is in square brackets", "vibrations": "estimated", "over_its_transition_state_from_the_bound_molecule": {"log10_prefactor_per_second_at_250_C": 12.9, "log10_rate_constant_per_second": {"r²SCAN+rVV10": [-9.7, -5.4, -2.4], "rev-vdW-DF2": [-8.7, -4.6, -1.8], "optB88-vdW": [-8.6, -4.5, -1.7], "spread": [1.1, 0.9, 0.7]}}, "log10_rate_per_site_per_second_if_it_were_the_only_reaction": {"r²SCAN+rVV10": [-12.7, -10.7, -9.3], "rev-vdW-DF2": [-14.1, -11.8, -10.2], "optB88-vdW": [-11.1, -9.4, -8.2], "spread": [3.0, 2.4, 2.0]}}]}}, "on_the_layer_with_one_molecule_missing": {"the_layer_alone": {"room_above_the_roomiest_site_Å": 4.9, "work_function_eV": 4.07, "dipole_e_Å": 0.94}, "binding": {"value": {"quantity": "adsorption energy of the whole precursor, which is negative where it binds", "eV": {"r²SCAN+rVV10": -1.43, "optB88-vdW": -1.13, "rev-vdW-DF2": -1.06}, "agreement": "The slab's 3 methods with dispersion agree on the sign, and span 0.37 eV, or 26% of r²SCAN+rVV10's value."}, "held_by": "bonding of its C to the face's Ru", "shortest_distances_Å": {"its C to the face's Ru": 2.35}, "height_of_its_Ru_above_the_undisturbed_layer's_highest_heavy_atom_Å": 2.1, "bader_charge_of_the_bound_molecule_e": -0.1}, "reactions": [{"sort": "scission of one of its C–H bonds", "equation": "Ru(EtCp)(dmpd) → C₁₄H₁₉Ru* + H*, by C–H scission", "outcome": "DFT converged a saddle, which in the learned potential leads from the whole precursor to the products. On the way in between the inhibitors, the potential found no hump that lay above both its own top of the reaction and a level 1.1 eV under the gas.", "values": [{"quantity": "energy of the saddle, from the layer and the gas apart", "eV": {"r²SCAN+rVV10": -1.25, "optB88-vdW": -0.93, "rev-vdW-DF2": -0.89}, "agreement": "The slab's 3 methods with dispersion agree on the sign, and span 0.36 eV, or 29% of r²SCAN+rVV10's value."}, {"quantity": "barrier, from the bound precursor to the saddle", "eV": {"r²SCAN+rVV10": 0.18, "optB88-vdW": 0.2, "rev-vdW-DF2": 0.17}, "agreement": "The slab's 3 methods with dispersion span 0.03 eV, or 17% of r²SCAN+rVV10's value."}, {"quantity": "that top less the same reaction's on the clean face, each from its own reactants apart, in its own cell and at its own best site, which needn't be the same one", "eV": {"r²SCAN+rVV10": 1.77, "optB88-vdW": 1.31, "rev-vdW-DF2": 1.6}, "agreement": "The slab's 3 methods with dispersion agree on the sign, and span 0.46 eV, or 26% of r²SCAN+rVV10's value."}, {"quantity": "reaction energy with all the products on the surface, from the layer and the gas apart", "eV": {"r²SCAN+rVV10": -2.1, "optB88-vdW": -1.74, "rev-vdW-DF2": -1.71}, "agreement": "The slab's 3 methods with dispersion agree on the sign, and span 0.39 eV, or 19% of r²SCAN+rVV10's value."}], "states": [{"state": "the reaction's top", "energy_eV": -1.25, "lengths_Å": {"C133–H142": 1.49, "H142–Ru81": 1.66, "C133–Ru81": 2.07}, "height_of_its_Ru_above_the_undisturbed_layer's_highest_heavy_atom_Å": 1.9, "bonded_neighbours_Å": {"Ru81": "H142 1.66, C133 2.07, 9 Ru at 2.65 to 2.76", "C133": "C132 1.47, C134 1.48, Ru81 2.07, Ru127 2.30, Ru85 2.48, Ru76 2.52", "H142": "Ru81 1.66"}, "bader_charges_e": {"Ru81": 0.05, "C133": -0.3, "H142": 0.0}, "work_function_eV": 3.42, "dipole_e_Å": 1.5}, {"state": "the products on the surface", "energy_eV": -2.1, "lengths_Å": {"C133–H142": 2.63, "H142–Ru81": 1.86, "C133–Ru81": 2.06}, "height_of_its_Ru_above_the_undisturbed_layer's_highest_heavy_atom_Å": 1.8, "bonded_neighbours_Å": {"Ru81": "H142 1.86, C133 2.06, 9 Ru at 2.64 to 2.80", "C133": "C132 1.48, C134 1.49, Ru81 2.06, Ru127 2.25, Ru76 2.38, Ru85 2.45", "H142": "Ru86 1.85, Ru81 1.86, Ru90 1.92"}, "bader_charges_e": {"Ru81": 0.2, "C133": -0.36, "H142": -0.28}, "work_function_eV": 3.48, "dipole_e_Å": 1.44}], "positions_Å": {"the reaction's top": "Ru76 12.15 0.74 12.33; Ru81 10.79 3.09 12.41; Ru85 13.51 3.14 12.34; Ru127 11.60 2.57 16.38; C128 13.14 1.24 15.61; C129 13.71 2.55 15.59; C130 14.96 3.01 16.24; C131 14.94 4.49 16.63; C132 12.93 3.34 14.68; C133 11.86 2.53 14.09; C134 12.00 1.20 14.73; H135 13.53 0.40 16.16; H136 15.18 2.39 17.11; H137 15.79 2.85 15.53; H138 14.10 4.70 17.29; H139 14.83 5.12 15.74; H140 15.86 4.78 17.13; H141 12.97 4.43 14.63; H142 10.47 3.07 14.04; H143 11.29 0.38 14.65; C144 10.98 1.41 18.06; C145 11.67 2.58 18.52; C146 12.92 2.46 19.34; C147 11.27 3.88 18.09; C148 10.32 4.17 17.06; C149 10.35 5.54 16.44; C150 9.51 3.15 16.50; H151 11.51 0.47 18.24; H152 9.91 1.31 18.15; H153 13.46 1.54 19.08; H154 12.67 2.40 20.40; H155 13.59 3.30 19.20; H156 11.91 4.70 18.39; H157 11.28 6.07 16.64; H158 9.51 6.15 16.82; H159 10.24 5.46 15.35; H160 8.94 2.46 17.11; H161 9.01 3.39 15.56"}}], "not_searched": ["No further reaction was searched, since in the learned potential the precursor reacts freely with the face itself."], "rates": {"celsius": [150, 250, 350], "gas_pressure_Pa": 10, "log10_collisions_with_a_site_per_second": [4.2, 4.1, 4.1], "the_whole_molecule": {"vibrations": "estimated", "entropy_of_adsorption_J_per_mol_K_at_250_C_and_1_bar": -200, "desorption": {"log10_prefactor_per_second_at_250_C": 18.4, "arrhenius_activation_energy_eV_at_250_C": {"r²SCAN+rVV10": 1.45, "rev-vdW-DF2": 1.08, "optB88-vdW": 1.15}, "log10_rate_constant_per_second": {"r²SCAN+rVV10": [1.1, 4.4, 6.6], "rev-vdW-DF2": [5.5, 8.0, 9.6], "optB88-vdW": [4.7, 7.3, 9.1], "spread": [4.4, 3.6, 3.0]}}, "log10_share_of_sites_taken_if_it_did_not_react": {"r²SCAN+rVV10": [0.0, -0.5, -2.5], "rev-vdW-DF2": [-1.3, -3.8, -5.5], "optB88-vdW": [-0.6, -3.2, -5.0], "spread": [1.3, 3.3, 3.0]}}, "reactions": [{"equation": "Ru(EtCp)(dmpd) → C₁₄H₁₉Ru* + H*, by C–H scission", "note": "By r²SCAN+rVV10 at 350 °C its H could return within a second, so its rate holds only if that H is carried off.", "vibrations": "estimated", "over_its_transition_state_from_the_bound_molecule": {"log10_prefactor_per_second_at_250_C": 12.6, "arrhenius_activation_energy_eV_at_250_C": {"r²SCAN+rVV10": 0.06, "rev-vdW-DF2": 0.05, "optB88-vdW": 0.08}, "log10_rate_constant_per_second": {"r²SCAN+rVV10": [11.8, 12.0, 12.1], "rev-vdW-DF2": [12.0, 12.1, 12.2], "optB88-vdW": [11.7, 11.8, 12.0], "spread": [0.3, 0.3, 0.2]}}, "log10_reverse_rate_constant_per_second": {"r²SCAN+rVV10": [2.8, 4.7, 6.0], "rev-vdW-DF2": [3.3, 5.1, 6.4], "optB88-vdW": [3.4, 5.2, 6.4], "spread": [0.6, 0.5, 0.4]}, "log10_chance_that_a_colliding_molecule_reacts_before_it_leaves": {"r²SCAN+rVV10": [0.0, 0.0, 0.0], "rev-vdW-DF2": [0.0, 0.0, 0.0], "optB88-vdW": [0.0, 0.0, 0.0], "spread": [0.0, 0.0, 0.0]}, "log10_rate_per_site_per_second": {"r²SCAN+rVV10": [4.2, 4.1, 4.1], "rev-vdW-DF2": [4.2, 4.1, 4.1], "optB88-vdW": [4.2, 4.1, 4.1], "spread": [0.0, 0.0, 0.0]}}]}}, "run_times": ["annealing of the layer with the learned potential PET-MAD and D3(BJ), 2 runs (126 to 139 atoms): 431 to 497 s each on 16 vCPUs (AMD EPYC).", "search for the precursor's poses on the layer with the learned potential PET-MAD and D3(BJ), 2 runs (161 to 174 atoms): 689 to 896 s each on 16 vCPUs (AMD EPYC).", "search for the precursor's reaction in the layer with the learned potential PET-MAD and D3(BJ), 3 runs (161 to 174 atoms): 1,371 to 2,453 s each on 16 vCPUs (AMD EPYC).", "r²SCAN+rVV10 relaxation of a molecule in the DFT code, with the learned potential PET-MAD choosing the steps (35 atoms): 41 s on 16 vCPUs (AMD EPYC).", "r²SCAN+rVV10 single point of a molecule in the DFT code, with a search for lower electronic states (35 atoms): 61 s on 16 vCPUs (AMD EPYC).", "r²SCAN+rVV10 relaxation, with the learned potential PET-MAD choosing the steps, 12 runs (126 to 174 atoms): 83 to 1,314 s each on 16 vCPUs (AMD EPYC, Intel Xeon).", "anneals by molecular dynamics, and relaxations with a learned potential, and not DFT, 7 runs (161 to 174 atoms): 67 to 194 s each on one shared H100.", "r²SCAN+rVV10 single point, with a search for lower electronic states, 11 runs (126 to 174 atoms): 1,690 to 8,048 s each on 16 vCPUs (AMD EPYC, Intel Xeon).", "r²SCAN+rVV10 search for a saddle in the DFT code, with the learned potential PET-MAD choosing the steps, 4 runs (161 to 174 atoms): 410 to 1,500 s each on 16 vCPUs (AMD EPYC, Intel Xeon).", "r²SCAN+rVV10 relaxation of a molecule in the DFT code, with the learned potential PET-MAD choosing the steps (19 atoms): 93 s on 8 vCPUs (Intel Xeon).", "r²SCAN+rVV10 single point of a molecule in the DFT code, with a search for lower electronic states (19 atoms): 142 s on 8 vCPUs (Intel Xeon).", "rev-vdW-DF2 single point, with a search for lower electronic states, 11 runs (126 to 174 atoms): 923 to 2,729 s each on 16 vCPUs (AMD EPYC, Intel Xeon).", "optB88-vdW single point, with a search for lower electronic states, 11 runs (126 to 174 atoms): 780 to 2,768 s each on 16 vCPUs (AMD EPYC, Intel Xeon).", "rev-vdW-DF2 single point of a molecule in the DFT code, with a search for lower electronic states (35 atoms): 25 s on 16 vCPUs (Intel Xeon).", "optB88-vdW single point of a molecule in the DFT code, with a search for lower electronic states (35 atoms): 23 s on 16 vCPUs (AMD EPYC).", "rev-vdW-DF2 single point of a molecule in the DFT code, with a search for lower electronic states (19 atoms): 18 s on 8 vCPUs (AMD EPYC).", "optB88-vdW single point of a molecule in the DFT code, with a search for lower electronic states (19 atoms): 20 s on 8 vCPUs (AMD EPYC)."]}